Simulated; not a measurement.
{"formula": "HfZr2S6", "space_group": "C2/m", "property": "spin–orbit splittings at the band edges", "method": {"name": "r²SCAN with spin–orbit coupling", "program": "dft", "known_error": "In our tests on 11 semiconductors with no atom heavier than tellurium, r²SCAN's split-off energies were typically 5% under the measured ones (in Carrier and Wei, arXiv:cond-mat/0403409), while its gaps are usually too narrow, and its spin splittings have had only one test against measurement (Sakano et al., arXiv:1205.3005)."}, "notes": ["The bands, and so the gap, were made self-consistent with spin–orbit coupling, with no atom moved.", "The crystal has an inversion, which with time reversal keeps every level twofold, so no band's spins are split.", "Coordinates of k are in the reciprocal axes of the conventional cell.", "The remaining notes are on the crystal's structure and ground state.", "The gap in r²SCAN+rVV10 is typically 20 to 30% too narrow, by our tests."], "values": {"r²SCAN_gap_without_the_coupling_eV": 1.21, "r²SCAN_gap_with_the_coupling_eV": 1.21, "valence_top_at": "near k = (0.03, 0.09, 0.04)", "conduction_bottom_at": "zone-boundary point k = (0, 0, 0.5)", "valence_spin_splitting_meV": 0, "valence_spin_splitting_coefficient_α_eV_Å": 0, "conduction_spin_splitting_meV": 0, "conduction_spin_splitting_coefficient_α_eV_Å": 0}, "structure": {"cell": {"a": 13.339, "b": 3.659, "c": 8.639, "beta": 104.42}, "sites": [["Hf", "2a", 0, 0, 0], ["Zr", "4i", 0.3334, 0, 0.6676], ["S", "4i", 0.0283, 0, 0.3019], ["S", "4i", 0.3045, 0, 0.3626], ["S", "4i", 0.364, 0, 0.9728]], "relaxed_in": "r²SCAN+rVV10", "starting_structure": "a calculated one from the Alexandria database"}, "ground_state": {"method": "r²SCAN+rVV10", "program": "dft", "energy_above_hull_meV_per_atom": 1, "magnetic_order": "none"}, "notes_on_the_results": {"notes": ["Without the coupling, neither edge is a threefold level that lies clear of the other bands, so no split-off energy is given."]}, "run_times": {"this_property": ["r²SCAN single point, 2 runs (9 atoms): 9 s (60 k-points) and 29 s (200 k-points) on 4 vCPUs.", "r²SCAN single point with band energies, 3 runs (9 atoms, 60 k-points): from 12 s (bands at 43 k-points) to 27 s (bands at 26 k-points) on 4 vCPUs, summing to 57 s.", "r²SCAN+SOC single point with band energies (9 atoms, 60 k-points, with a search for the band edges over many further k-points): 19 s on 16 vCPUs (AMD EPYC).", "Together these used 11 vCPU-minutes."]}}